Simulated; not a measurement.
{"formula": "BaAg2GeSe2S2", "space_group": "C2", "property": "spin–orbit splittings at the band edges", "method": {"name": "r²SCAN with spin–orbit coupling", "program": "dft", "known_error": "In our tests on 11 semiconductors with no atom heavier than tellurium, r²SCAN's split-off energies were typically 5% under the measured ones (in Carrier and Wei, arXiv:cond-mat/0403409), while its gaps are usually too narrow, and its spin splittings have had only one test against measurement (Sakano et al., arXiv:1205.3005)."}, "notes": ["The bands, and so the gap, were made self-consistent with spin–orbit coupling, with no atom moved.", "Coordinates of k are in the reciprocal axes of the conventional cell.", "The remaining notes are on the crystal's structure and ground state.", "r²SCAN+rVV10 puts Cu's and Ag's filled d levels too high, so such a compound's gap is typically 0.6 to 1.1 eV too narrow, and can close."], "caution": "Some of these results are doubtful; see the notes after them.", "values": {"r²SCAN_gap_without_the_coupling_eV": 0.76, "r²SCAN_gap_with_the_coupling_eV": 0.75, "valence_top_at": "zone-boundary point k = (1, 0, 0)", "conduction_bottom_at": "zone-boundary point k = (1, 0, 0)", "valence_spin_splitting_meV": 0, "valence_spin_splitting_coefficient_α_eV_Å": "under 0.05", "conduction_spin_splitting_meV": 0, "conduction_spin_splitting_coefficient_α_eV_Å": 0.06}, "structure": {"cell": {"a": 10.651, "b": 7.109, "c": 6.9, "beta": 130.51}, "sites": [["Ag", "4c", 0.1905, 0, 0.1749], ["Ba", "2a", 0, 0.4958, 0], ["Ge", "2b", 0, 0.0167, 0.5], ["Se", "4c", 0.1592, 0.8143, 0.4641], ["S", "4c", 0.16, 0.1948, 0.8474]], "relaxed_in": "r²SCAN+rVV10", "starting_structure": "a calculated one from the Open Quantum Materials Database"}, "ground_state": {"method": "r²SCAN+rVV10", "program": "dft", "energy_above_hull_meV_per_atom": 4, "magnetic_order": "none"}, "notes_on_the_results": {"notes": ["r²SCAN's gap with the coupling, 0.75 eV, is well under HSE06's with spin–orbit coupling, 1.27, which can make the spin splittings many times too large.", "Without the coupling, neither edge is a threefold level that lies clear of the other bands, so no split-off energy is given.", "Spins at the valence edge: the band's two branches lie within 1 meV of each other. Near the zone-boundary point k = (1, 0, 0) they have no splitting that is linear in k, or one with a coefficient under 0.05 eV Å. The fit gives about 0.026, which is too small to be resolved here.", "Spins at the conduction edge: the band's two branches lie within 1 meV of each other. Near the zone-boundary point k = (1, 0, 0) they part by 2αk, with a linear coefficient α of 0.06 eV Å roughly across [1 0 1] and under 0.05 along it. The spins mix Rashba's pattern with Dresselhaus's. Their component along any one axis makes up at most 47% of their squared length, with each direction of k weighted by its splitting squared. Rashba's pattern makes up 25% of the spins' squared length, with the same weights."]}, "run_times": {"this_property": ["r²SCAN single point, 2 runs (8 atoms): 12 s (60 k-points) and 29 s (192 k-points) on 4 vCPUs (AMD EPYC).", "r²SCAN single point with band energies (8 atoms, 5×5×5 k-mesh, bands at 164 k-points): 21 s on 16 vCPUs (AMD EPYC).", "r²SCAN single point with band energies (8 atoms, 5×5×5 k-mesh, bands at 10 k-points): 11 s on 4 vCPUs (AMD EPYC).", "r²SCAN+SOC single point with band energies (8 atoms, 72 k-points, with a search for the band edges over many further k-points): 51 s on 16 vCPUs (AMD EPYC).", "Together these used 23 vCPU-minutes."]}}